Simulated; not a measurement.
{"formula": "La5Ir2", "space_group": "C2/c", "property": "dilute substitutional solute", "of": {"solute": "Sc"}, "method": {"name": "r²SCAN supercell, relaxed in a fixed cell and corrected for its strain", "program": "dft", "known_error": "In pure non-magnetic metals, plain r²SCAN missed 22 measured heats of solution by 0.13 eV on average and up to 0.5, 32 changes of volume by 0.6 Å³ and up to 3.8, with transition metals' the worst, and 18 bindings with a vacancy by 0.07 eV and up to 0.2, and all three heats at saturation were 0.3 to 0.7 eV too high; no compound was checked; no magnet was checked in this functional."}, "notes": ["One atom of Sc took the place of one of La or Ir in a ferromagnetic supercell of 56 atoms that repeats every 10.1 Å, and the atoms were relaxed in the fixed cell. Each of four unlike sites was calculated.", "An element's sites are numbered in the order in which the structure lists them.", "The values leave out spin–orbit coupling."], "caution": "The crystal's structure or ground state is in some doubt; see the notes after the results.", "values": {"replaces": "La", "site": ["La", "4e", 0, 0.0736, 0.25], "heat_of_solution_from_its_element_eV": -0.06, "chemical_potential_of_the_replaced_atom_for_that_heat_from_its_element_eV": -0.07, "heat_of_solution_at_saturation_eV": 0.24, "change_of_volume_Å3_per_solute_atom": -8.5}, "structure": {"cell": {"a": 17.014, "b": 6.845, "c": 7.393, "beta": 94.97}, "sites": [["La", "4e", 0, 0.0736, 0.25], ["La", "8f", 0.0912, 0.3935, 0.9095], ["La", "8f", 0.2157, 0.064, 0.3294], ["Ir", "8f", 0.1126, 0.2097, 0.5812]], "relaxed_in": "r²SCAN", "starting_structure": "a calculated one from the Materials Project"}, "ground_state": {"method": "r²SCAN", "program": "dft", "energy_above_hull_meV_per_atom": 0, "magnetic_order": "ferromagnetic", "kind_of_order_is_decided_in_this_method": false}, "notes_on_the_results": {"notes": ["Its heat of solution on La1 is −0.06 eV, counted from hcp Sc (space group P6_3/mmc, ferromagnetic in r²SCAN, unlike the real metal; the moments lower that metal by about 40 meV per Sc atom), so dissolving it gives off heat. That is for the growth of the host that favours the solute most, with a chemical potential, counted from the element at 0 K, of −0.07 eV for La, in equilibrium with solid La₇Ir₃ from the Materials Project. The heat would be 0.02 eV on La3, 0.11 eV on La2 and 1.21 eV on Ir, in the growth that favours each. So those differences needn't be site preferences. The Sc prefers the site of La1 to that of Ir by 1.40 eV where the host is grown poorest in La, and the site of La1 to that of Ir by 1.23 eV where it is poorest in Ir. At saturation the heat on La1 is 0.24 eV, with chemical potentials, counted from the elements at 0 K, of −0.31 eV for Sc and −0.07 eV for La, in equilibrium with solid La₇Ir₃ from the Materials Project and solid Sc₁₁Ir₄ from the Materials Project. The higher the heat at saturation, the less dissolves.", "With the Sc on La1, relaxing moves the nearest atoms: 4 Ir by 0.08 to 0.35 Å inwards; 2 La by 0.17 Å inwards. The Sc ends 0.19 Å off the site, and as nearest neighbours has 4 Ir at 2.83 to 2.86 Å and 2 La at 3.50 Å. By the cell's stress and the host's bulk modulus, each atom of Sc would shrink the crystal by 8.5 Å³, or 28% of a mean atom's volume. One La lies 9.2 Å away, about as far as the supercell reaches, yet its bond to one Ir, which is 6.8 Å from the defect, goes from 3.06 to 2.94 Å. So the distortion may be that of the defect and its copies together, and a lone one's may differ. The Sc has next to no moment. It changes the crystal's net moment by +1.10 μB.", "On La3 the Sc would change the volume by −9.4 Å³, has next to no moment, and has 3 Ir at 2.71 to 2.94 Å. On La2 it would change the volume by −8.8 Å³, has next to no moment, and has 2 Ir at 2.67 to 2.74 Å. On Ir it would change the volume by +13.0 Å³, has a moment of 0.27 μB along the host's, and has 7 La at 2.93 to 3.51 Å.", "No site between the atoms was calculated. Each cell was relaxed again after the Sc had been pushed 0.3 Å off its place, so that no symmetry could hold it. That gained no more than 0.02 eV. A lower form may still have been missed. Zero-point motion and the entropy of vibrations are left out.", "The remaining notes are on the crystal's structure and ground state.", "The magnetic order is undecided, since the lowest states are too close to rank with confidence. DFT often gives a metal weak moments that the real one lacks, so this one's may not be real."]}, "run_times": {"this_property": ["Choice of a supercell: 2 s on 16 vCPUs (AMD EPYC).", "r²SCAN single point, 11 runs (spin-polarised): from 7.2 min to 14 min (both of those: 56 atoms, 12 k-points) on 16 vCPUs (AMD EPYC), summing to 1.7 h.", "r²SCAN single point, 6 runs (56 atoms, 96 k-points, spin-polarised): 9.6 to 24 min each on 32 vCPUs (AMD EPYC), summing to 1.7 h.", "r²SCAN relaxation in a fixed cell, 14 runs (56 atoms, 12 k-points, spin-polarised): from 6.9 min (2 steps) to 27 min (9 steps) on 16 vCPUs (AMD EPYC), summing to 3.2 h.", "Together these used 132 vCPU-hours.", "Its runs, timed or not, include those on the perfect crystal, but not any shared ones behind its elements' energies and its competing phases."]}}